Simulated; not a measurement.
{"property": "capture of carriers at a defect's level", "host": "crystalline InGaZnO₄, with Ga and Zn ordered in rows", "formula": "InGaZnO4", "space_group": "P2/m", "defect": "Hf on a site of In next to a vacancy of Ga", "symbol": "Hf_In–v_Ga", "level": "(+2/+1)", "lies_on": "site 1 of In's 2 kinds (6 O at a mean 2.19 Å in the crystal)", "series": ["Capture at the levels of Hf_In–v_Ga in crystalline InGaZnO₄, with Ga and Zn ordered in rows", "Capture at the (+2/+1) level of Hf_In in crystalline InGaZnO₄, with Ga and Zn ordered in rows, alone and with a neighbouring defect", "Capture at the (+2/+1) level of v_Ga in crystalline InGaZnO₄, with Ga and Zn ordered in rows, alone and with a neighbouring defect"], "method": "Every value is calculated by DFT, and not measured, in our plane-wave PAW DFT code. Each is under its method's name: the screened hybrid HSE06; DD-r²SCAN, which is r²SCAN with a share of 1/ε∞ = 0.247 of unscreened exact exchange; the middle-range hybrid HISS; or plain r²SCAN, whose gap is too narrow. The cell has 168 sites, on r²SCAN's lattice, with one mean-value k-point and smooth cutoffs centred on 510 eV (HSE06 and HISS) and 540 eV (DD-r²SCAN and r²SCAN). Each charge's start came from a search of many sites, shapes and spins in r²SCAN and HSE06, on an earlier build. HSE06 relaxed those starts. To find two states that a downhill path joins, one charge's structure is then given the other charge and relaxed. Each method relaxed both states at those spins, and followed each along the line through the minima, with closed shells kept unpolarised. Lower electronic states were searched for at both minima's structures, and not at the other points. The points take a looser SCF tolerance than the default, which moved a test's energy by under 0.2 meV. Where the carrier leaves its orbital on the defect, the difference of the two curves is extended as a straight line. Levels have Kumagai and Oba's correction (Phys. Rev. B 89, 195205), and count from that method's own band edges. The ions beyond the cell are added, as a second vibration that a point charge displaces, to the relaxation energies, Huang–Rhys factors, light, barriers and cross-sections. Cross-sections follow Alkauskas, Yan and Van de Walle (Phys. Rev. B 90, 075202), on each method's anharmonic curves. All take HSE06's electron–phonon coupling with the bands within 26 meV of the edge, uncorrected for the cell's charge, and a point charge's Sommerfeld factor at HSE06's harmonic mean mass. That analysis is by our own code. There is no spin–orbit coupling, dispersion term, vibrational entropy or narrowing of the gap by vibrations.", "lab_check": {"result": "This kind missed most of the marks that were set before it was compared with measurements. Only its levels passed. The figures are HSE06's, mostly for Si, Ge and GaN, and no gate oxide or silicon nitride was checked.", "levels": "Passed in HSE06 and DD-r²SCAN, and missed in the other two. 55 of 57 were found, and missed by 0.13 eV on average (10% of the gap), and by up to 0.67. DD-r²SCAN's missed by 0.13, HISS's by 0.18 and r²SCAN's by 0.28. Differences within a host missed by 0.14 eV, which is 90% of their mean size, though those over 0.2 eV had the right sign in 93% of pairs. The only three in oxides (Ga₂O₃ and ZnO) were all about 0.4 eV too shallow (34 to 71% of their depth). HSE06's gaps of GaN and AlN are 8% too narrow, and the other hybrids' 5 to 16% too wide. Oxides' gaps may be further off.", "relaxation_energies": "Missed. 20 were too large by 0.17 eV on average (53% of the measured mean), as an offset and not a factor, and the other hybrids' were larger still. In GaN about 0.07 eV of that comes from how the measured ones are defined. Changes within a host were good to 28%, and those over 0.1 eV had the right sign in 96% of pairs. Ten phonon energies were 37% too low, largely as they leave out the ions beyond the cell.", "light": "Missed. All 16 energies were too low, by 0.45 eV on average (17%; DD-r²SCAN's missed by 12% and HISS's by 11%) and by up to 1.3 in ZnO, though changes over 0.2 eV within a host all had the right sign. Ten widths in GaN were within 11% on average, but their order was unreliable.", "cross_sections": "Missed badly. 30 of 44 got a value. The 16 that release under three times their relaxation energy were off by a median factor of 10, and by up to 10⁵. The other 14 were off by a median factor of about 6,000, and by up to 10¹⁰ or more, nearly all too low, as were all 7 at attractive centres.", "barriers": "Missed. The cross-sections' own had a value for only 11, which missed by 0.02 eV on average, or as much as their size. Of the 16 classical barriers on the curves, 8 were under 0.1 eV, and the rest were 0.12 to 2.3 eV. So a high barrier or a small cross-section here doesn't show that the real capture is slow."}, "known_error": "A random sample, of 69 levels of 25 defects, was repeated in HSE06 in a cell about twice as large, at one k-point. In gaps over 2 eV the levels moved by 0.3% of the gap on average, the relaxation energies by 1.5% of their mean and the barriers by 5% of theirs. In narrower gaps those were 1.3%, 7% and 27%, the last mostly in a few cases. Cross-sections typically moved under twofold, but at worst by over 10⁵ (in Ge). By the later, fuller set of those repeats, about one in nine distances between the minima, and one in seven Huang–Rhys factors, moved by 10% or more. Searching 26 crossings in all coordinates changed their barriers by about 20% of their mean, and lowered 5 by over 0.1 eV. In a small cell, VASP's HSE06 repeated 172 sums of the two relaxation energies to 0.3% of their mean in the wider gaps, and to 0.5% in the narrower. In one more it ended in another electronic state, and was 55% higher. A barrier that rests on an extended curve is rough. Searching 61 defects again, with three times the random moves, found a lower state at 7 of their 183 stable charges (4%).", "definitions": "Q is the mass-weighted distance along the straight line from the higher charge's minimum (x = 0) to the lower's (x = 1). A charge's relaxation energy is its energy at the other's structure above its own minimum. Its phonon energy is from the cell's curvature along Q about that minimum, and its Huang–Rhys factor counts the phonons in its relaxation. A barrier on the curves is the least classical energy at which the two states meet, with the carrier at its band's edge. Tunnelling or a crossing off the line can make a real activation energy far lower, and a repulsive centre's field adds to it. Marcus's is (released − λ)²/4λ, for the mean relaxation energy λ, where the two are within twofold. A capture is inverted if it releases more than the final charge's relaxation energy. Light's energies are vertical ones, between the level and that band's edge. They're given where they lie in the gap and both charges keep the carrier on the defect, and don't show that it glows. A width is at half height, for a Gaussian. It takes one vibration along the line for all those in the cell, and so is narrower than they would give wherever soft and stiff ones both take part. A cross-section is for direct capture by many phonons alone, into one final structure, and is the coefficient over √(3kT/m), with the density-of-states mass. It leaves out capture through excited or hydrogen-like states, other vibrations, Auger capture and light, so a real one can be far larger. The carrier is taken to be in its band, though many oxides trap holes by themselves. A host's atom between the sites, with an empty site beside it, has sometimes just swung aside by about 1 Å, with its bonds whole. A small v is a vacancy.", "notes_with_values_in_HSE06_unless_they_name_another_method": ["Some of these results are doubtful; see the notes after them."], "band_gap_eV": {"HSE06": 3.02, "DD-r²SCAN": 4.08, "HISS": 4.04, "r²SCAN": 1.79}, "level_above_valence_band_eV": {"HSE06": 0.67, "DD-r²SCAN": 1.34, "HISS": 1.3, "r²SCAN": 0.16}, "distance_between_the_minima_u½Å": {"HSE06": 3.65, "DD-r²SCAN": 3.87, "HISS": 3.95, "r²SCAN": 1.46}, "longest_move_of_an_atom_Å": {"HSE06": 0.25, "DD-r²SCAN": 0.27, "HISS": 0.28, "r²SCAN": 0.11}, "part_of_each_relaxation_energy_from_ions_beyond_the_cell_eV": 0.26, "states": [{"charge": 2, "net_spin_μB": 0, "structure_in_HSE06": "One Hf lies 0.44 Å from a 6-fold site of In, with 7 O at 2.05 to 2.30 Å. A 5-fold site of Ga is empty, 4.06 Å from the Hf. Of the host's other atoms, these have drawn together: O–O from 2.91 to 1.30 Å.", "relaxation_energy_eV": {"HSE06": 0.79, "DD-r²SCAN": 1.06, "HISS": 1.2, "r²SCAN": 0.44}, "phonon_energy_meV": {"HSE06": 21, "DD-r²SCAN": 22, "HISS": 23, "r²SCAN": 28}, "Huang_Rhys_factor": {"HSE06": 29.0, "DD-r²SCAN": 39.0, "HISS": 44.0, "r²SCAN": 10.0}}, {"charge": 1, "net_spin_μB": 1, "structure_in_HSE06": "One Hf lies 0.43 Å from a 6-fold site of In, with 7 O at 2.05 to 2.30 Å. A 5-fold site of Ga is empty, 4.06 Å from the Hf. Of the host's other atoms, these have drawn together: O–O from 2.91 to 1.30 Å.", "relaxation_energy_eV": {"HSE06": 1.25, "DD-r²SCAN": 1.39, "HISS": 1.47, "r²SCAN": 0.46}, "phonon_energy_meV": {"HSE06": 29, "DD-r²SCAN": 29, "HISS": 30, "r²SCAN": 28}, "Huang_Rhys_factor": {"HSE06": 38.0, "DD-r²SCAN": 42.0, "HISS": 44.0, "r²SCAN": 11.0}}], "electron_capture": {"reaction": "Hf_In–v_Ga(+2) + e⁻ → Hf_In–v_Ga(+1)", "centre": "attractive", "energy_released_eV": {"HSE06": 2.35, "DD-r²SCAN": 2.74, "HISS": 2.75, "r²SCAN": 1.63}, "barrier_rests_on_an_extended_curve_in": "HSE06, DD-r²SCAN and HISS", "Marcus's_barrier_eV": {"HSE06": 0.43, "DD-r²SCAN": 0.47, "HISS": 0.37, "r²SCAN": 0.78}, "emitted_light_eV": {"HSE06": 1.1, "DD-r²SCAN": 1.36, "HISS": 1.28, "r²SCAN": 1.17}, "its_width_at_0_K_eV": {"HSE06": 0.48, "DD-r²SCAN": 0.49, "HISS": 0.5, "r²SCAN": 0.37}, "absorbed_light_that_frees_the_carrier_eV": {"DD-r²SCAN": 3.8, "HISS": 3.94}, "doubts_on_the_cross_section": "With the coupling at Hf_In–v_Ga(+1) instead, HSE06 gives 2.8e-17 cm², though that coupling may be another orbital's. An attractive centre often captures much faster through its hydrogen-like states.", "direct_multiphonon_cross_section_at_300_K_cm²": {"HSE06": 1.6e-18, "DD-r²SCAN": 4.3e-20, "HISS": 2e-19, "r²SCAN": 7.1e-22}, "its_range_among_the_hybrids_in_decades": 1.6, "in_HSE06": {"coupling_eV_per_u½Å": 0.0076, "coupling_taken_at": "Hf_In–v_Ga(+2)", "Sommerfeld_factor_at_300_K": 14.0, "coefficient_at_300_K_cm³_per_s": 3.7e-11, "cross_section_cm²": {"150 K": 1.9e-19, "450 K": 6.1e-18}, "its_activation_energy_near_300_K_eV": 0.09}}, "hole_capture": {"reaction": "Hf_In–v_Ga(+1) + h⁺ → Hf_In–v_Ga(+2)", "centre": "repulsive", "energy_released_eV": {"HSE06": 0.67, "DD-r²SCAN": 1.34, "HISS": 1.3, "r²SCAN": 0.16}, "barrier_rests_on_an_extended_curve_in": "HSE06, DD-r²SCAN and HISS", "barrier_on_the_curves_eV": {"HSE06": 0.02, "DD-r²SCAN": 0.02, "HISS": 0.0, "r²SCAN": 0.05}, "Marcus's_barrier_eV": {"HSE06": 0.03, "DD-r²SCAN": 0.0, "HISS": 0.0, "r²SCAN": 0.05}, "emitted_light_eV": {"DD-r²SCAN": 0.28, "HISS": 0.1}, "absorbed_light_that_frees_the_carrier_eV": {"HSE06": 1.92, "DD-r²SCAN": 2.73, "HISS": 2.77, "r²SCAN": 0.62}, "direct_multiphonon_cross_section_at_300_K_cm²": {"HSE06": 1.7e-18, "DD-r²SCAN": 2e-18, "HISS": 3e-18, "r²SCAN": 8.7e-20}, "its_range_among_the_hybrids_in_decades": 0.2, "in_HSE06": {"coupling_eV_per_u½Å": 0.0096, "coupling_taken_at": "Hf_In–v_Ga(+2)", "Sommerfeld_factor_at_300_K": 0.00055, "coefficient_at_300_K_cm³_per_s": 1.4e-11, "cross_section_cm²": {"150 K": 1.8e-19, "450 K": 4.5e-18}, "its_activation_energy_near_300_K_eV": 0.07}}, "agreement_between_methods": {"the_level_lies": {"in the gap's lower half": "HSE06, DD-r²SCAN, HISS and r²SCAN"}, "the_lower_barrier_on_the_curves_is": {"the hole's": "HSE06, DD-r²SCAN, HISS and r²SCAN"}, "the_electron's_capture_is": {"inverted": "HSE06, DD-r²SCAN, HISS and r²SCAN"}, "the_hole's_capture_is": {"not inverted": "HSE06 and r²SCAN", "inverted": "DD-r²SCAN and HISS"}, "range_of_λ_among_the_hybrids_as_percent_of_its_mean": 27}, "atoms_in_HSE06": {"orbital_that_takes_the_carrier": "By Löwdin's projections at x = 0.5 and one k-point, which can make like atoms differ, it has 66% on O6 (mostly p) and 7% on O12 (mostly p), and 3% on the half of the atoms that is furthest from the defect.", "bonds_and_near_distances_that_change_most_Å_from_+2_to_+1": ["O6–Zn1 2.460 → 2.033", "O14–Zn1 1.972 → 2.132", "O6–O2 3.113 → 3.264", "O11–O2 4.048 → 4.176", "O1–O11 3.059 → 3.157", "Zn2–O6 1.976 → 1.885", "Zn2–O13 2.291 → 2.377", "Ga1–O12 2.115 → 2.199", "Ga1–O6 1.873 → 1.790"], "shortest_distances_between_a_vacancy's_neighbours_Å": ["O–O 1.30 → 1.30 (2.91 in the perfect crystal)", "O–O 3.06 → 3.04 (3.22 in the perfect crystal)", "O–O 3.02 → 3.08 (2.72 in the perfect crystal)", "O–O 3.06 → 3.08 (2.72 in the perfect crystal)", "O–O 3.03 → 3.11 (3.22 in the perfect crystal)", "O–O 3.06 → 3.16 (2.61 in the perfect crystal)"], "columns": "atom | place at x = 0, in Å from the defect's middle | move to x = 1, in Å | moments at x = 0 and 1, in μB | Bader charges likewise", "nearest_atoms": ["Hf1 | 0.92 0.53 1.73 | -0.01 0.00 0.00 | 0.01 0.01 | 2.75 2.75", "O1 | 0.20 0.10 -1.28 | -0.01 -0.05 0.00 | 0.46 0.47 | -0.35 -0.34", "O2 | -0.28 -0.12 -0.10 | 0.00 -0.03 0.01 | 0.45 0.44 | -0.43 -0.44", "O3 | 2.58 1.49 2.43 | 0.00 0.00 0.00 | 0.00 0.00 | -1.35 -1.35", "O4 | 0.63 -1.46 2.23 | 0.00 0.00 0.00 | 0.01 0.01 | -1.32 -1.33", "O5 | -0.94 1.31 2.22 | -0.01 -0.01 -0.01 | 0.01 0.01 | -1.32 -1.33", "O6 | -2.74 0.59 -1.87 | -0.04 -0.01 -0.18 | -0.79 0.00 | -0.78 -1.30", "O7 | -0.91 -2.66 -2.01 | 0.00 -0.02 -0.03 | 0.00 0.00 | -1.30 -1.30", "O8 | 2.38 -0.42 0.45 | 0.00 0.00 0.00 | 0.00 0.00 | -1.33 -1.33", "O9 | 0.84 2.27 0.41 | 0.00 -0.01 -0.01 | 0.01 0.01 | -1.33 -1.33", "O10 | 0.86 0.50 4.03 | -0.01 0.01 0.00 | 0.00 0.00 | -1.35 -1.36", "O11 | -0.90 -0.46 -4.08 | 0.04 -0.03 -0.13 | -0.01 0.00 | -1.30 -1.31", "Zn1 | -2.60 0.37 -4.32 | 0.01 0.02 0.25 | -0.02 0.00 | 1.36 1.38", "Zn2 | -4.31 -0.60 -1.69 | 0.07 0.05 0.00 | -0.02 0.00 | 1.37 1.36", "Ga1 | -2.61 2.45 -1.71 | -0.01 -0.11 -0.04 | -0.01 0.00 | 2.00 1.98", "O12 | -2.55 2.31 -3.82 | 0.01 0.12 -0.13 | -0.05 0.00 | -1.31 -1.34", "O13 | -4.31 -0.59 -3.98 | -0.06 -0.04 -0.08 | -0.01 0.00 | -1.33 -1.34", "O14 | -2.66 0.39 -6.29 | -0.01 0.01 0.09 | 0.00 0.00 | -1.30 -1.29"]}, "curves_in_HSE06": {"columns": "x | Q in u½Å | the cell's energy in eV above its own minimum, of Hf_In–v_Ga(+2) | of Hf_In–v_Ga(+1). Brackets mark a point that the curve leaves out, as one charge's electrons are changing their state there or before it, and a dash one that wasn't obtained.", "points": ["-1.75 | -6.37 | 2.619 | (4.785)", "-1.31 | -4.78 | 1.416 | (3.501)", "-0.88 | -3.22 | 0.616 | (2.606)", "-0.45 | -1.66 | 0.156 | (1.878)", "0.00 | 0.00 | 0.000 | 0.985", "0.25 | 0.91 | 0.043 | 0.585", "0.50 | 1.82 | 0.165 | 0.277", "0.75 | 2.74 | 0.348 | 0.074", "1.00 | 3.65 | (0.526) | 0.000", "1.35 | 4.92 | (0.802) | 0.181", "1.62 | 5.91 | (1.284) | 0.647", "1.87 | 6.83 | – | 1.458", "2.10 | 7.67 | – | 2.671"]}, "host_crystal": {"primitive_cell_Å": ["6.6346 0.0248 0.0275", "-1.6479 2.8543 0.0000", "1.6985 0.9806 8.6074"], "supercell_matrix": [[-2, -3, 1], [0, 3, -1], [-1, -3, -1]], "nearest_image_Å": 13.2, "means_over_directions_in_r²SCAN": {"optical_permittivity": 4.05, "static_permittivity": 11.9, "mean_longitudinal_optical_phonon_meV": 70}, "masses_of_one_band_and_valley_in_HSE06": {"electron": {"density_of_states": 0.25, "harmonic_mean": 0.25}, "hole": {"density_of_states": 2.1, "harmonic_mean": 1.7}}}, "notes_on_the_results": {"notes_with_values_in_HSE06_unless_they_name_another_method": ["This Hf_In–v_Ga(+2) lies 0.05 eV above the lowest that was found at that charge, which has a net spin of 2 μB against this one's 0. The level between the two charges' lowest states, which needs a change of site, is at 0.70 eV from the valence band's edge.", "The search for starts, in HSE06 or r²SCAN, met a state well under its own lowest Hf_In–v_Ga(+2), at this charge or another, in which the host had rearranged further or another defect had formed. That state wasn't taken as a start.", "In the search for starts Hf_In–v_Ga(+2) had another spin within 0.1 eV, so its spin is undecided.", "In r²SCAN the search's lowest Hf_In–v_Ga(+2) had a net spin of 2 μB, but that method's values here are at HSE06's spin.", "Hf_In–v_Ga(+2) has opposed moments, and may be a broken-symmetry stand-in for its true spin state.", "This Hf_In–v_Ga(+1) lies 0.03 eV above the lowest that was found at that charge, which lies on site 2 of In's 2 kinds (6 O at a mean 2.19 Å in the crystal). The level between the two charges' lowest states, which needs a change of site, is at 0.70 eV from the valence band's edge.", "In r²SCAN the search's lowest Hf_In–v_Ga(+1) had a net spin of 3 μB, but that method's values here are at HSE06's spin.", "In HSE06 and DD-r²SCAN Hf_In–v_Ga(+1) changes its electronic state on the way to the conduction band, probably as its remaining hole hops to the carrier's atom. Its curve is extended from before that change.", "In HSE06 and DD-r²SCAN the carrier changes its orbital on the defect between the minima. The curves keep to one orbital, so barriers beyond that change are less sure.", "In HISS the charge correction of Hf_In–v_Ga(+2) is large or fits poorly, so the level is less sure."]}, "run_times": ["HSE06 relaxation and search for lower electronic states in our DFT code, 3 runs (167 atoms): 39 to 57 s each on one H100.", "HSE06 in our DFT code: both charges' relaxations, the points of both curves, and the searches for lower electronic states (167 atoms): 381 s on one H100.", "HSE06 relaxation of the perfect supercell, and band edges in the primitive cell, in our DFT code (168 atoms): 20 s on one H200.", "HSE06 electron–phonon couplings with the band edges in our DFT code (167 atoms): 244 s on one H100.", "DD-r²SCAN in our DFT code: both charges' relaxations, the points of both curves, and the searches for lower electronic states (167 atoms): 583 s on one H100.", "DD-r²SCAN relaxation of the perfect supercell, and band edges in the primitive cell, in our DFT code (168 atoms): 27 s on one H200.", "HISS in our DFT code: both charges' relaxations, the points of both curves, and the searches for lower electronic states (167 atoms): 547 s on one H100.", "HISS relaxation of the perfect supercell, and band edges in the primitive cell, in our DFT code (168 atoms): 41 s on one H200.", "r²SCAN in our DFT code: both charges' relaxations, the points of both curves, and the searches for lower electronic states (167 atoms): 1,983 s on 32 vCPUs (AMD EPYC 9755).", "r²SCAN relaxation of the perfect supercell, and band edges in the primitive cell, in our DFT code (168 atoms): 18 s on 32 vCPUs (AMD EPYC)."]}